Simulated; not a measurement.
{"material": "ZrO2 with Ge on 6.25% of the cation sites, as a (001) film at -2% biaxial strain", "series": ["Fluorite oxides with 2 Ge on cation sites, in a cell of 32 formula units, as a (001) film at -2% strain: the host changes", "ZrO2 with 2 X on cation sites, in a cell of 32 formula units, as a (001) film at -2% strain: the element X changes", "ZrO2 with 2 Ge on cation sites, in a cell of 32 formula units, as a (001) film: the strain changes", "ZrO2 with n Ge on cation sites, in a cell of 32 formula units, as a (001) film at -2% strain: the number n changes"], "method": "Plane-wave PAW DFT in our DFT code, with static nuclei, in a neutral periodic cell of 32 formula units, Zr30Ge2O64. Structures were searched with the learned potential PET-MAD, which also proposed the steps, and relaxed on r²SCAN+rVV10's forces at the k-point (¼, ¼, ¼). Values in r²SCAN, PBEsol and LDA are each relaxed again in that functional, on its own lattice, and HSE06's are single points on the r²SCAN+rVV10 structures. Energies, gaps and charges are taken on four k-points that include Γ, after a search for lower electronic states, which also tries spin in the main method, and in the others if the gap is narrow. A gap is between the last filled and the first empty level there, a defect's included. The smooth cutoff is centred at 570 eV, or 510 eV in HSE06. The film is a bulk cell with no surfaces, whose plane is held at this strain from the same composition's stress-free polar phase (positive is tensile). It can stretch and shear out of that plane. The polar phase's long axis is a, its polar and spacer layers alternate along b, and its polar axis is c. Space groups are those of the pure oxides. Each phase was tested for a plateau by relaxing its atoms further, towards 0.001 eV/Å, and then its cell if they moved, and any fall of over 0.5 meV per formula unit was kept. The cations are in one fixed quasi-random arrangement. Coordinations are Hoppe's effective ones, with their weighted bond lengths. The search for the tetragonal phase leans against forms in which Hf and Zr lose their eighth bond, and of two searches for a sevenfold phase, one that keeps it whole is preferred to one that half collapses. Each rival phase is clamped to the same plane, in the lowest of the orientations that fit it best. The polar phase has the film's named orientation, and is listed again in its own lowest one, which is the fair match for its rivals. Lattices are in the first one's axes. The orientations that are tried follow the pure phase's shape and symmetry, so with dopants or vacancies an untried one can lie lower. The other methods keep the main one's orientations, which needn't be their lowest, as the functionals differ in how far they favour a denser one. A phase that wasn't found may last in an orientation that fits less well. Two cells' levels are lined up by the mean electrostatic potential at their O atoms. There is no vibrational, surface or interface energy.", "known_errors": ["The checks against measurements give mean differences, for r²SCAN+rVV10 unless another method is named. Our marks were set beforehand. A value's is in brackets, and changes between compositions or stresses have to be within 50% of their size, with 80% going the right way.", "The polar phase's lattice constants, against measured ones of HfO2 with Ce, Y or Zr and of ZrO2: 0.6% off on 16 values (mark 1%). This met our marks.", "The HSE06 gap, against a film of Hf0.5Zr0.5O2: 6% too high on 1 value (mark 10%). This met our marks.", "The tetragonal phase's energy over the monoclinic's at 0 K, against the heats of that change in hot HfO2 and ZrO2: 28% too high on 2 values (mark 30%); the change is 98% off. This missed our marks.", "Whether the dopants with which one lab found a high remanent polarisation (Y, La, Sr, Ba, Nd, Sm and Er) favour polar over monoclinic HfO2, at 6.25%, more than those with a low one (Al, Ga, In, Mg, Co and Ni): 42 of 42 pairs go the right way. This met our marks. The order within either group wasn't tested.", "Which way HfO2's phases move with more Y, Sr, Ba, Mg or Ce, against experiment: 5 of 6 go the right way. This met our marks. The wrong one is Mg's.", "Other dopants weren't checked, nor the effects of vacancies or strain.", "VASP's r²SCAN+rVV10 differs by 6% on 23 energies (of 36 meV per formula unit on average).", "In undoped crystals, on 33 energies (of 47 meV per formula unit on average), the differences from the RPA are 6% for r²SCAN+rVV10, 33% for r²SCAN, 13% for PBEsol, 35% for LDA and 50% for HSE06.", "A doped cell's stress-free phases are searched twice, the second time harder. So a lower form may remain.", "Another quasi-random arrangement of the dopants changed 84 energies between phases by 24% on average, and 28 meV per formula unit at most."], "energy_over_the_polar_phase_meV_per_formula_unit": {"monoclinic (P2₁/c)": {"r²SCAN+rVV10": -28.4, "r²SCAN": -39.9, "PBEsol": -44.5, "LDA": -34.0, "HSE06": -49.7, "methods_agree_on_the_sign": "yes"}, "antipolar orthorhombic (Pbca)": {"r²SCAN+rVV10": -7.0, "r²SCAN": 1.0, "PBEsol": -5.8, "LDA": -11.0, "HSE06": 5.3, "methods_agree_on_the_sign": "no"}, "tetragonal (P4₂/nmc)": {"r²SCAN+rVV10": -25.4, "r²SCAN": -19.1, "PBEsol": -22.6, "LDA": -42.7, "HSE06": -21.0, "methods_agree_on_the_sign": "yes"}, "best-oriented polar": {"r²SCAN+rVV10": -9.0, "r²SCAN": -5.3, "PBEsol": -10.3, "LDA": -14.2, "HSE06": -8.4, "methods_agree_on_the_sign": "yes"}}, "lowest_of_these": {"r²SCAN+rVV10": "monoclinic", "r²SCAN": "monoclinic", "PBEsol": "monoclinic", "LDA": "tetragonal", "HSE06": "monoclinic"}, "changes": {"from": "ZrO2 with Ge on 6.25% of the cation sites, as a (001) film at 0% biaxial strain", "the monoclinic (P2₁/c) phase's energy over that of the polar phase in the film's named orientation, in meV per formula unit": {"r²SCAN+rVV10": -17.9, "r²SCAN": -20.7, "PBEsol": -13.9, "LDA": -10.8, "HSE06": -20.6, "methods_agree_on_the_sign": "yes"}, "the antipolar orthorhombic (Pbca) phase's energy over that of the polar phase in the film's named orientation, in meV per formula unit": {"r²SCAN+rVV10": -27.8, "r²SCAN": -30.6, "PBEsol": -24.5, "LDA": -21.9, "HSE06": -31.2, "methods_agree_on_the_sign": "yes"}, "the tetragonal (P4₂/nmc) phase's energy over that of the polar phase in the film's named orientation, in meV per formula unit": {"r²SCAN+rVV10": -13.9, "PBEsol": -16.5, "LDA": -26.3, "HSE06": -12.7, "methods_agree_on_the_sign": "yes", "note": "The other case's record lists a doubt on this."}, "the best-oriented polar phase's energy over that of the polar phase in the film's named orientation, in meV per formula unit": {"r²SCAN+rVV10": -9.0, "r²SCAN": -5.3, "PBEsol": -10.3, "LDA": -14.2, "HSE06": -8.4, "methods_agree_on_the_sign": "yes"}, "the polar phase's gap, in eV": {"r²SCAN+rVV10": -0.07, "r²SCAN": -0.08, "PBEsol": -0.07, "LDA": -0.06, "HSE06": -0.06, "methods_agree_on_the_sign": "yes"}, "the polar phase's last filled and first empty levels, in eV": {"HSE06": [0.05, -0.01]}}, "phases": {"polar orthorhombic (Pca2₁)": {"search": "PET-MAD relaxed 17 starts, of which 17 kept this phase, and r²SCAN+rVV10 refined 2.", "r²SCAN+rVV10": {"a_b_c_A": [5.19, 4.941, 5.133], "angles_deg": [90.8, 90.0, 90.0], "volume_per_cation_site_A3": 32.91, "by_element": {"Ge": {"coordination": 5.7, "bond_A": 1.919, "bader_charge_e": 2.53}, "Zr": {"coordination": 6.6, "bond_A": 2.126, "bader_charge_e": 2.69}, "O": {"coordination": 3.3, "bond_A": 2.106, "bader_charge_e": -1.34}}, "mean_anion_shifts_from_fluorite_A": {"tetragonal_along_a": 0.366, "polar_along_c": 0.26, "antipolar_along_c": 0.281}, "mean_stress_in_the_plane_GPa": -8.8, "rms_shift_from_the_pure_phase_A": 0.12}, "r²SCAN": {"a_b_c_A": [5.212, 4.952, 5.144], "angles_deg": [90.8, 90.0, 90.0]}, "PBEsol": {"a_b_c_A": [5.173, 4.932, 5.125], "angles_deg": [90.8, 90.0, 90.0]}, "LDA": {"a_b_c_A": [5.123, 4.898, 5.09], "angles_deg": [90.9, 90.0, 90.0]}, "gap_eV": {"r²SCAN+rVV10": 4.23, "r²SCAN": 4.25, "PBEsol": 3.6, "LDA": 3.62, "HSE06": 5.38}}, "monoclinic (P2₁/c)": {"search": "PET-MAD relaxed 20 starts, of which 20 kept this phase, and r²SCAN+rVV10 refined 4.", "r²SCAN+rVV10": {"a_b_c_A": [5.19, 4.941, 5.364], "angles_deg": [97.5, 90.0, 90.0], "volume_per_cation_site_A3": 34.09, "by_element": {"Ge": {"coordination": 5.7, "bond_A": 1.92, "bader_charge_e": 2.53}, "Zr": {"coordination": 6.5, "bond_A": 2.122, "bader_charge_e": 2.68}, "O": {"coordination": 3.3, "bond_A": 2.106, "bader_charge_e": -1.33}}, "mean_stress_in_the_plane_GPa": -6.2}, "r²SCAN": {"a_b_c_A": [5.212, 4.952, 5.389], "angles_deg": [97.6, 90.0, 90.0]}, "PBEsol": {"a_b_c_A": [5.173, 4.932, 5.369], "angles_deg": [97.8, 90.0, 90.0]}, "LDA": {"a_b_c_A": [5.123, 4.898, 5.317], "angles_deg": [97.8, 90.0, 90.0]}, "gap_eV": {"r²SCAN+rVV10": 3.9, "r²SCAN": 3.93, "PBEsol": 3.33, "LDA": 3.32, "HSE06": 4.99}, "last_filled_and_first_empty_levels'_shifts_from_the_polar_phase_eV": {"HSE06": [0.05, -0.33]}}, "antipolar orthorhombic (Pbca)": {"search": "PET-MAD relaxed 19 starts, of which 19 kept this phase, and r²SCAN+rVV10 refined 2.", "r²SCAN+rVV10": {"a_b_c_A": [5.19, 4.941, 5.113], "angles_deg": [90.0, 89.4, 90.0], "volume_per_cation_site_A3": 32.78, "by_element": {"Ge": {"coordination": 5.8, "bond_A": 1.939, "bader_charge_e": 2.51}, "Zr": {"coordination": 6.8, "bond_A": 2.136, "bader_charge_e": 2.69}, "O": {"coordination": 3.3, "bond_A": 2.117, "bader_charge_e": -1.34}}, "mean_stress_in_the_plane_GPa": -5.6}, "r²SCAN": {"a_b_c_A": [5.212, 4.952, 5.123], "angles_deg": [90.0, 89.4, 90.0]}, "PBEsol": {"a_b_c_A": [5.173, 4.932, 5.106], "angles_deg": [90.0, 89.5, 90.0]}, "LDA": {"a_b_c_A": [5.123, 4.898, 5.07], "angles_deg": [90.0, 89.5, 90.0]}, "gap_eV": {"r²SCAN+rVV10": 3.88, "r²SCAN": 3.87, "PBEsol": 3.31, "LDA": 3.35, "HSE06": 5.01}, "last_filled_and_first_empty_levels'_shifts_from_the_polar_phase_eV": {"HSE06": [0.08, -0.28]}}, "tetragonal (P4₂/nmc)": {"search": "PET-MAD relaxed 19 starts, of which 19 kept this phase, and r²SCAN+rVV10 refined 3.", "r²SCAN+rVV10": {"a_b_c_A": [5.19, 4.941, 5.119], "angles_deg": [90.0, 89.8, 90.0], "volume_per_cation_site_A3": 32.82, "by_element": {"Ge": {"coordination": 4.0, "bond_A": 1.794, "bader_charge_e": 2.49}, "Zr": {"coordination": 6.7, "bond_A": 2.138, "bader_charge_e": 2.7}, "O": {"coordination": 3.1, "bond_A": 2.098, "bader_charge_e": -1.34}}, "mean_stress_in_the_plane_GPa": -6.5, "rms_shift_from_the_pure_phase_A": 0.15, "share_of_Hf_and_Zr_with_eight_bonds_of_those_that_vacancies_allow": 1}, "r²SCAN": {"a_b_c_A": [5.212, 4.952, 5.129], "angles_deg": [90.0, 89.7, 90.0]}, "PBEsol": {"a_b_c_A": [5.173, 4.932, 5.108], "angles_deg": [90.1, 89.8, 90.0]}, "LDA": {"a_b_c_A": [5.123, 4.898, 5.07], "angles_deg": [90.1, 89.9, 90.0]}, "gap_eV": {"r²SCAN+rVV10": 4.69, "r²SCAN": 4.7, "PBEsol": 4.13, "LDA": 4.08, "HSE06": 5.84}, "last_filled_and_first_empty_levels'_shifts_from_the_polar_phase_eV": {"HSE06": [-0.14, 0.32]}}, "best-oriented polar": {"search": "PET-MAD relaxed 19 starts, of which 19 kept this phase, and r²SCAN+rVV10 refined 2.", "r²SCAN+rVV10": {"a_b_c_A": [5.19, 4.941, 5.304], "volume_per_cation_site_A3": 34.0, "by_element": {"Ge": {"coordination": 5.6, "bond_A": 1.92, "bader_charge_e": 2.51}, "Zr": {"coordination": 6.5, "bond_A": 2.137, "bader_charge_e": 2.69}, "O": {"coordination": 3.2, "bond_A": 2.117, "bader_charge_e": -1.34}}, "mean_stress_in_the_plane_GPa": 1.2}, "r²SCAN": {"a_b_c_A": [5.212, 4.952, 5.328], "angles_deg": [89.9, 89.8, 90.0]}, "PBEsol": {"a_b_c_A": [5.173, 4.932, 5.287]}, "LDA": {"a_b_c_A": [5.123, 4.898, 5.237]}, "gap_eV": {"r²SCAN+rVV10": 4.23, "r²SCAN": 4.26, "PBEsol": 3.6, "LDA": 3.62, "HSE06": 5.37}, "last_filled_and_first_empty_levels'_shifts_from_the_polar_phase_eV": {"HSE06": [-0.05, -0.06]}}, "non-polar orthorhombic (Pbcn)": {"not_found": "It wasn't found without stress, so it wasn't tried as a film."}}, "r²SCAN+rVV10_structure_of_the_polar_phase": {"cell_A": [[10.38, 0.0, 0.0], [0.0, 9.883, 0.0], [0.003, -0.147, 10.266]], "fractional_positions": {"Ge": "0.0333 0.9979 0.0123; 0.2181 0.4962 0.2675", "Zr": "0.0162 0.0096 0.4990; 0.9867 0.2344 0.2440; 0.9811 0.2382 0.7529; 0.0207 0.5105 0.0026; 0.0088 0.5042 0.5035; 0.9899 0.7410 0.2544; 0.9847 0.7474 0.7525; 0.2388 0.0093 0.2495; 0.2314 0.0060 0.7561; 0.2625 0.2497 0.0060; 0.2648 0.2385 0.5030; 0.2312 0.5118 0.7454; 0.2700 0.7373 0.0029; 0.2621 0.7357 0.4930; 0.5104 0.0121 0.9993; 0.5139 0.0080 0.4976; 0.4869 0.2504 0.2523; 0.4813 0.2445 0.7499; 0.5207 0.5133 0.9933; 0.5156 0.5079 0.4959; 0.4879 0.7390 0.2457; 0.4812 0.7410 0.7441; 0.7344 0.0090 0.2431; 0.7295 0.0114 0.7469; 0.7645 0.2414 0.9955; 0.7657 0.2389 0.4957; 0.7393 0.5080 0.2470; 0.7359 0.5130 0.7483; 0.7693 0.7518 0.0012; 0.7635 0.7427 0.4995", "O": "0.1364 0.1387 0.1261; 0.1183 0.1443 0.3769; 0.1330 0.1456 0.6314; 0.0953 0.1295 0.8872; 0.0728 0.4078 0.1865; 0.1847 0.4081 0.4267; 0.0649 0.4094 0.6775; 0.1812 0.4067 0.9207; 0.1556 0.6280 0.1375; 0.1136 0.6323 0.3755; 0.1292 0.6479 0.6254; 0.1173 0.6495 0.8808; 0.0693 0.9041 0.1678; 0.1788 0.9022 0.4183; 0.0651 0.9117 0.6764; 0.1822 0.9127 0.9399; 0.3853 0.1180 0.1293; 0.3673 0.1017 0.3776; 0.3809 0.1023 0.6278; 0.3558 0.1135 0.8789; 0.3138 0.3617 0.1879; 0.4340 0.3351 0.4349; 0.3150 0.3418 0.6789; 0.4322 0.3428 0.9330; 0.4034 0.6224 0.1084; 0.3539 0.5950 0.3534; 0.3790 0.6032 0.6147; 0.3676 0.6041 0.8671; 0.3230 0.8467 0.1756; 0.4315 0.8317 0.4301; 0.3108 0.8381 0.6763; 0.4275 0.8476 0.9179; 0.6366 0.1465 0.1235; 0.6167 0.1442 0.3717; 0.6300 0.1480 0.6224; 0.6050 0.1445 0.8745; 0.5708 0.4117 0.1748; 0.6821 0.4071 0.4239; 0.5649 0.4140 0.6791; 0.6871 0.4112 0.9224; 0.6464 0.6445 0.1232; 0.6153 0.6423 0.3725; 0.6315 0.6451 0.6214; 0.6182 0.6526 0.8720; 0.5679 0.9091 0.1734; 0.6825 0.9101 0.4251; 0.5633 0.9092 0.6737; 0.6816 0.9153 0.9299; 0.8976 0.0949 0.1030; 0.8695 0.1007 0.3657; 0.8807 0.1037 0.6176; 0.8474 0.1247 0.8579; 0.8218 0.3340 0.1780; 0.9336 0.3358 0.4250; 0.8181 0.3450 0.6708; 0.9340 0.3472 0.9299; 0.8939 0.6066 0.1286; 0.8649 0.6038 0.3776; 0.8821 0.6083 0.6275; 0.8693 0.6157 0.8787; 0.8201 0.8379 0.1853; 0.9346 0.8375 0.4320; 0.8149 0.8403 0.6815; 0.9372 0.8651 0.9327"}}, "run_times": ["one phase's search with PET-MAD, and its r²SCAN+rVV10 relaxations in our DFT code, 5 runs (96 atoms): 198 to 346 s each on 4 vCPUs (AMD EPYC).", "one phase's search with PET-MAD, and its r²SCAN+rVV10 relaxations in our DFT code, 5 runs (96 atoms): 180 to 361 s each on 8 vCPUs (AMD EPYC).", "tighter r²SCAN+rVV10 relaxations of the phases in our DFT code, 6 runs (96 atoms): 53 to 163 s each on 8 vCPUs (AMD EPYC, Intel Xeon).", "one phase's r²SCAN+rVV10 relaxations in our DFT code as a clamped film, with starts and steps from PET-MAD, 5 runs (96 atoms): 159 to 383 s each on 8 vCPUs (AMD EPYC).", "r²SCAN+rVV10 single points in our DFT code, with a search for lower electronic states and Bader charges (96 atoms): 1,184 s on 8 vCPUs (Intel Xeon).", "the phases, bands and saddle relaxed again in r²SCAN, in our DFT code, with steps from PET-MAD (96 atoms): 1,416 s on 8 vCPUs (Intel Xeon).", "tighter r²SCAN relaxations of the phases in our DFT code (96 atoms): 228 s on 8 vCPUs (Intel Xeon).", "r²SCAN single points in our DFT code, with a search for lower electronic states (96 atoms): 617 s on 8 vCPUs (Intel Xeon).", "the phases, bands and saddle relaxed again in PBEsol, in our DFT code, with steps from PET-MAD (96 atoms): 1,854 s on 8 vCPUs (Intel Xeon).", "tighter PBEsol relaxations of the phases in our DFT code (96 atoms): 373 s on 8 vCPUs (Intel Xeon).", "PBEsol single points in our DFT code, with a search for lower electronic states (96 atoms): 153 s on 8 vCPUs (Intel Xeon).", "the phases, bands and saddle relaxed again in LDA, in our DFT code, with steps from PET-MAD (96 atoms): 1,740 s on 8 vCPUs (Intel Xeon).", "tighter LDA relaxations of the phases in our DFT code (96 atoms): 144 s on 8 vCPUs (Intel Xeon).", "LDA single points in our DFT code, with a search for lower electronic states (96 atoms): 211 s on 8 vCPUs (Intel Xeon).", "HSE06 single points in our DFT code, with a search for lower electronic states (96 atoms): 5,083 s on 16 vCPUs (Intel Xeon)."]}